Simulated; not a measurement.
{"formula": "Ba2SnSbSe5", "space_group": "Cmc2_1", "property": "Bader charges", "method": {"name": "r²SCAN+rVV10, with Bader's analysis of the density", "program": "our DFT code", "known_error": "In our tests on over 100 crystals, our DFT code's and VASP's mean charges of an element differed by 0.01 e in the median, and by about 0.3 e at most, in perchlorates, where our DFT code's match a calculation with all the electrons."}, "notes": ["Sites are numbered by element in the order of the structure's list, and are given only where an element's atoms differ by 0.05 e or more.", "A Bader charge is not an oxidation state: in a salt it's usually smaller, and in an alloy it also counts how the atoms share the space.", "Our own script averages the atoms' charges, and gives any maximum of the density on a bond between two like atoms of a non-metal or metalloid to those atoms.", "Electrons between the atoms, as in an electride, count as an atom's unless the density has a maximum there.", "The values leave out spin–orbit coupling."], "structure": {"cell": {"a": 4.647, "b": 18.718, "c": 12.581}, "sites": [["Ba", "4a", 0, 0.1148, 0], ["Ba", "4a", 0, 0.126, 0.3817], ["Sn", "4a", 0, 0.4404, 0.2368], ["Sb", "4a", 0, 0.2187, 0.665], ["Se", "4a", 0, 0.0402, 0.6462], ["Se", "4a", 0, 0.2865, 0.0279], ["Se", "4a", 0, 0.3107, 0.3238], ["Se", "4a", 0, 0.3562, 0.6883], ["Se", "4a", 0, 0.4976, 0.9196]], "relaxed_in": "r²SCAN+rVV10", "starting_structure": "a calculated one from the Alexandria database"}, "values": {"mean_charges_e": {"Ba": 1.47, "Sn": 1.05, "Sb": 0.93, "Se": -0.99}, "charges_of_unlike_sites_e": {"Se1": -0.84, "Se2": -0.99, "Se3": -0.94, "Se4": -1.06, "Se5": -1.09}, "mean_basin_volumes_Å3": {"Ba": 27.5, "Sn": 21.9, "Sb": 24.6, "Se": 34.4}}, "ground_state": {"method": "r²SCAN+rVV10", "program": "our DFT code", "energy_above_hull_meV_per_atom": 35, "magnetic_order": "none"}, "run_times": {"this_property": ["Our DFT code, r²SCAN+rVV10 single point with Bader charges (18 atoms, 180 k-points): 72 s on 16 vCPUs (AMD EPYC)."]}}